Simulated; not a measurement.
{"formula": "MgZrZn3", "space_group": "Cmcm", "property": "orbital make-up of the electronic states", "method": {"name": "r²SCAN, with Löwdin's projections of the states", "program": "our DFT code", "known_error": "In our tests on 61 crystals, our DFT code and VASP agreed within 0.05 eV on a centre and 1 point on a share nine times in ten, but another choice of orbitals often changes a share by 10 to 60% of itself, and typically moves a centre by 0.1 eV, or by 0.3 for an early metal's d and 0.7 for a metal's p."}, "notes": ["Our DFT code projects the states on free atoms' orbitals, made orthogonal by Löwdin's method, and our own script averages over energy, so counts and shares are approximate.", "A shell's centre is the mean energy of the middle 80% of its filled states, over all its element's atoms, and its marks are the means around their 10% and 90% points. Its count includes its share of the bonds, so a formally empty shell has one too.", "In our tests against measurement (in arXiv:1505.05245 and arXiv:2007.11150), r²SCAN put the d states of Zn and Cd 1.6 to 3.2 eV too high.", "Energies are from the Fermi level, and states are counted down to −17 eV. A shell may have gaps between its marks, so its centre is a mean and needn't be a level. Weight in a distant band can pull a mark far out, and the centre too.", "Densities of states are of both spins, and are converged to about 5%, except beside narrow peaks and in dips. Those at the Fermi level are averaged over about 0.1 eV, so beside a steep edge they take in its tail."], "caution": "Some of these results are doubtful; see the notes after them.", "values": {"filled_shells": {"Zr 4d": {"electrons_per_atom": 3.7, "centre_eV": -1.8, "lower_mark_eV": -5.6, "upper_mark_eV": -0.3}, "Zn 3d": {"electrons_per_atom": 10.0, "centre_eV": -7.45, "lower_mark_eV": -7.9, "upper_mark_eV": -6.9}}, "states_at_the_fermi_level_per_eV_per_atom": 0.48, "mean_states_per_eV_per_atom_in_ranges_from_the_fermi_level": {"−1.5 to 0 eV": 0.53, "−0.3 to 0 eV": 0.49, "0 to 0.3 eV": 0.54, "0 to 1.5 eV": 0.4}, "shares_at_the_fermi_level_percent": {"Zr 4d": 52, "Zn 3d": 2, "the rest": 47}, "states_at_the_fermi_level_per_eV_per_atom_of_its_element": {"Zr 4d": 1.26, "Zn 3d": 0.012}}, "structure": {"cell": {"a": 3.186, "b": 25.165, "c": 4.319}, "sites": [["Mg", "4c", 0, 0.2145, 0.25], ["Zr", "4c", 0, 0.9279, 0.25], ["Zn", "4c", 0, 0.3275, 0.25], ["Zn", "4c", 0, 0.5244, 0.25], ["Zn", "4c", 0, 0.6221, 0.25]], "relaxed_in": "r²SCAN", "starting_structure": "a calculated one from the Alexandria database"}, "ground_state": {"method": "r²SCAN", "program": "our DFT code", "energy_above_hull_meV_per_atom": 44, "magnetic_order": "none"}, "notes_on_the_results": {"notes": ["Within 1.5 eV of the Fermi level the density of states, per eV and atom and averaged over about 0.1 eV, is highest (0.59) at −1.15 eV. It stays above half of that from −2.43 to +0.47 eV, which reaches beyond those 1.5 eV. Within 1.5 eV of the Fermi level it is lowest (0.26) at +0.55 eV.", "The rest of the states lies in shells that aren't named, such as most elements' outer s, or in no orbital, as between the atoms. At the Fermi level it is so large that the named shells are a poor description. Most metals' empty p shells aren't projected on, so their neighbours' counts and shares take in part of that weight."]}, "run_times": {"this_property": ["Our DFT code, r²SCAN single point with density of states (10 atoms, 968 k-points, 6,615-point k-mesh for the density of states): 71 s on 16 vCPUs (AMD EPYC)."]}}